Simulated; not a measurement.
{"formula": "BaCa2Ge4", "space_group": "Immm", "property": "plasma frequency and Fermi velocity", "method": {"name": "r²SCAN", "program": "The DFT code and BoltzTraP2 26.3.1", "known_error": "In our tests on 28 metals, its plasma frequencies missed the measured ones by 13% in the median and were mostly too high, most of all in the magnets Fe and FeSn, at 1.7 and 2.6 times the measured."}, "notes": ["BoltzTraP2 interpolated the bands from 214 irreducible k-points. The sums over the Fermi surface are at 300 K, without spin–orbit coupling. The plasma frequency is Drude's, unscreened. All electrons are taken to have one mean free path λ, which isn't calculated. Correlations that make electrons heavier are left out."], "structure": {"cell": {"a": 4.118, "b": 4.748, "c": 18.721}, "sites": [["Ba", "2a", 0, 0, 0], ["Ca", "4j", 0.5, 0, 0.1828], ["Ge", "4i", 0, 0, 0.4253], ["Ge", "4j", 0.5, 0, 0.3451]], "relaxed_in": "r²SCAN", "starting_structure": "a calculated one from the Alexandria database"}, "values": {"plasma_frequency_eV": 3.57, "rms_fermi_velocity_1e5_m_per_s": 5.84, "resistivity_times_mean_free_path_1e-16_ohm_m2": 23.8, "lowest_plasma_frequency_eV": 2.39, "highest_plasma_frequency_eV": 5.07, "resistivity_times_mean_free_path_along_best_axis_1e-16_ohm_m2": 12.7, "resistivity_times_mean_free_path_along_worst_axis_1e-16_ohm_m2": 46.3}, "ground_state": {"method": "r²SCAN", "program": "dft", "energy_above_hull_meV_per_atom": 41, "magnetic_order": "none"}, "notes_on_the_results": {"notes": ["The plasma frequency is 5.07 eV along a, 2.60 along b and 2.39 along c, with a root mean square of 3.57. On their own k-mesh, these sums have 0.37 states per eV and atom at the Fermi level.", "The resistivity times λ is 12.7 × 10⁻¹⁶ Ω m² along a, 39.0 along b and 46.3 along c, with a harmonic mean of 23.8."]}, "run_times": {"this_property": ["r²SCAN single point with band energies (7 atoms, 336 k-points, bands at 93 k-points): 18 s on 4 vCPUs (AMD EPYC).", "r²SCAN single point with band energies, 2 runs (7 atoms, 336 k-points): 9 s (bands at 214 k-points) and 16 s (bands at 320 k-points) on 16 vCPUs (AMD EPYC).", "BoltzTraP2, band interpolation and Boltzmann transport, 2 runs (7 atoms, 4 bands): 4 s (93 irreducible k-points) and 5 s (214 irreducible k-points) on 4 vCPUs (AMD EPYC).", "Together these used 8.5 vCPU-minutes."]}}